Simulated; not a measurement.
{"formula": "C9H5N3", "space_group": "P2_1/c", "property": "point defect", "of": {"defect": "C vacancy", "site": ["C", "4e", 0.1654, 0.2346, 0.4849]}, "method": {"name": "HSE06 supercell at one k-point, with the atoms held where r²SCAN+rVV10 left them after a search in PBEsol, and corrected for its size", "program": "VASP 6.6.1, with our DFT code for the band gap and the permittivities, and pydefect 0.10.1 for the correction"}, "notes": ["VASP then ran HSE06 on one of the defect's structures and on the perfect cell, with the atoms held. Those are the states that were stable in r²SCAN or might become so, and the hybrid hasn't tested any other charge. The valence-band top is the perfect cell's highest level, moved by r²SCAN's step from its k-point to the true top, and the gap of 3.1 eV is HSE06's by our DFT code.", "Only the nearest neighbours are listed, so longer bonds may be left out.", "The remaining notes are on the crystal's structure and ground state.", "In a crystal of molecules, the gap in r²SCAN+rVV10 was typically 35 to 45% narrower than by G₀W₀ in our tests."], "caution": "Some of these results are doubtful; see the notes after them.", "structure": {"cell": {"a": 3.74, "b": 18.731, "c": 10.029, "beta": 92.03}, "sites": [["C", "4e", 0.0531, 0.1709, 0.4206], ["C", "4e", 0.1231, 0.1057, 0.4776], ["C", "4e", 0.1654, 0.2346, 0.4849], ["C", "4e", 0.3147, 0.1023, 0.6015], ["C", "4e", 0.3136, 0.6026, 0.6631], ["C", "4e", 0.3532, 0.233, 0.6048], ["C", "4e", 0.3509, 0.028, 0.1642], ["C", "4e", 0.4341, 0.167, 0.6653], ["C", "4e", 0.4354, 0.5389, 0.7265], ["H", "4e", 0.0303, 0.0564, 0.4315], ["H", "4e", 0.0947, 0.6743, 0.1741], ["H", "4e", 0.0989, 0.215, 0.9379], ["H", "4e", 0.1634, 0.6002, 0.5685], ["H", "4e", 0.4412, 0.2183, 0.1543], ["N", "4e", 0.2703, 0.0805, 0.1102], ["N", "4e", 0.3769, 0.6653, 0.7168], ["N", "4e", 0.3819, 0.0381, 0.6582]], "relaxed_in": "r²SCAN+rVV10", "starting_structure": "a measured one from the Crystallography Open Database"}, "values": {"host_band_gap_eV": 3.13, "stable_charges": [0], "transition_levels": []}, "ground_state": {"method": "r²SCAN+rVV10", "program": "our DFT code", "energy_above_hull_meV_per_atom": 285, "magnetic_order": "none"}, "notes_on_the_results": {"notes": ["Charges from +2 to −2 were calculated, in a supercell of 204 atoms whose images lie 10.8 Å apart. There, at one mean-value k-point, away from Γ, VASP relaxed nine defect structures with PBEsol, and then, with r²SCAN+rVV10, the best at each charge that the defect held. A relaxation stops, often at its first step in the second functional, once it is predicted to gain under 4 meV more in the first or 8 meV in the second, and that gain is counted. One that runs out of steps may have up to 50 meV left. The size correction (after Kumagai and Oba) uses a static permittivity of 2.7 to 4.3 by axis. Of two sites it is on the one that is lowest at a charge of 0, by 2.36 eV in PBEsol. Its other charges were started only there, and on another site its levels may differ. Of the nine sites that C has, only three were calculated.", "The defect is neutral at every Fermi level, with no level found in the gap. No positive state was found to be stable in the gap. No negative state was found to be stable in the gap.", "Counting from the valence-band top, the study from r²SCAN+rVV10's energies, in the same gap, has no level in the gap.", "At a charge of 0, one H atom nearby moves 1.7 Å, into the empty site, and then has 1 C at 1.10 Å, while 2 other H atoms move 0.9 to 1.5 Å, and 3 atoms have between them formed 1 C–H bond of 1.10 Å and 1 C–C bond of 1.50 Å.", "It didn't settle on every site, so a lower one may have been missed.", "HSE06 often makes so wide a gap too narrow, by a few tenths of an eV or, in the widest, by over 2 eV, so levels may lie further from one edge or both than is given, and one just inside the true gap may be missed."], "on_the_method": {"known_error": "This sort of defect wasn't checked systematically, but donors' levels deeper than 0.1 eV were 0.3 eV from measured ones on average, and anion vacancies' 0.5 eV."}}, "run_times": {"this_property": ["Our DFT code, r²SCAN single point, 2 runs (68 atoms): 14 s (16 k-points) and 38 s (54 k-points) on 16 vCPUs (Intel Xeon).", "Our DFT code, r²SCAN single point with band energies, 3 runs (68 atoms): from 13 s (28 k-points, bands at 4 k-points) to 19 s (16 k-points, bands at 12 k-points) on 16 vCPUs, summing to 49 s.", "Our DFT code, HSE06 single point with band energies (68 atoms, 12 k-points, bands at 2 k-points): 5.1 min on 32 vCPUs (Intel Xeon).", "Our DFT code, r²SCAN DFPT Γ-point phonons, permittivity and Born charges with their ground state (68 atoms, 20 k-points, further k-points of its own for the field's response): 2.5 min on 16 vCPUs (AMD EPYC).", "pydefect, finite-size charge corrections, 6 runs: 3 to 5 s each on 4 vCPUs (AMD EPYC), summing to 24 s.", "Its runs, timed or not, include those on the perfect crystal, and the semilocal search for the defect's structures."]}}